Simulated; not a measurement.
{"formula": "Li4Sc3PuS8", "space_group": "R-3m", "property": "effective masses", "method": {"name": "r²SCAN without spin–orbit coupling or phonons, as the bare bands' conductivity masses, averaged over each edge's carriers at 300 K", "program": "The DFT code and BoltzTraP2 26.3.1"}, "notes": ["A carrier's mass is the harmonic mean over directions.", "The distance to the next band is the least at one k-point, among the states within 0.1 eV of the edge.", "The masses are averaged over magnetic domains.", "A density-of-states mass is that of one band with both spins which would hold as many carriers.", "The moments are held in their order, which a real crystal may have lost at 300 K. Another order, even of nearly the same energy, can halve or double a heavy mass.", "Values are capped at 50 mₑ. A heavier mass is only rough, and the interpolation's noise can make it far too light.", "The calculated cell is nearly 4 copies of a smaller one. That folds the bands, so the next band can be the same one, brought from another wavevector.", "In reality an actinide's 5f bands are much changed by spin–orbit coupling and by correlation, which are left out, so the figures for any edge that is made of them are only a rough guide.", "The remaining notes are on the crystal's structure and ground state.", "A partly filled 5f shell has several states in r²SCAN, and a calculation can end in one that is up to 0.1 eV per atom above the lowest, with another gap and another ranking of the magnetic orders.", "r²SCAN puts the filled 5f levels of plutonium too high and the empty ones too low, so the real gap may be much wider than r²SCAN's.", "With spin–orbit coupling a gap in r²SCAN is usually too narrow, so it needn't be nearer the real one than the gap without.", "r²SCAN can choose the wrong magnetic order, or give one to a crystal that really has none."], "caution": "Some of these results are doubtful; see the notes after them.", "values": {"electron_mass_mₑ": 0.76, "electron_masses_by_direction_mₑ": {"in the ab plane": 0.66, "along c": 1.1}, "electron_density_of_states_mass_mₑ": 0.76, "effective_density_of_conduction_states_at_300_K_per_cm3": 1.7e+19, "distance_to_the_next_conduction_band_of_its_spin_eV": 0.0, "distance_to_the_conduction_bottom_of_the_other_spin_eV": 0.12, "hole_mass_mₑ": 6.6, "hole_masses_by_direction_mₑ": {"in the ab plane": 4.6, "along c": "over 50"}, "hole_density_of_states_mass_mₑ": 3.1, "effective_density_of_valence_states_at_300_K_per_cm3": 1.4e+20, "distance_to_the_next_valence_band_of_its_spin_eV": 0.0, "distance_to_the_valence_top_of_the_other_spin_eV": 1.43}, "structure": {"cell": {"a": 7.553, "c": 18.286}, "sites": [["Li", "3a", 0, 0, 0], ["Li", "9e", 0.5, 0, 0], ["Sc", "9d", 0.5, 0, 0.5], ["Pu", "3b", 0, 0, 0.5], ["S", "6c", 0, 0, 0.2461], ["S", "18h", 0.1588, 0.8412, 0.0853]], "relaxed_in": "r²SCAN", "starting_structure": "a calculated one from the Alexandria database"}, "ground_state": {"method": "r²SCAN", "program": "dft", "energy_above_hull_meV_per_atom": 21, "magnetic_order": "ferromagnetic", "kind_of_order_is_decided_in_this_method": false}, "notes_on_the_results": {"notes": ["Two bands of one spin meet at the conduction bottom, to within 5 meV.", "Holes: 4.60 mₑ in the ab plane and 59 along c, with a harmonic mean of 6.64. Their density-of-states mass, that of one band with both spins which would hold as many carriers as all their valleys do, is 3.14 mₑ. At the edge's own wavevector, the next band of its spin lies 0.08 eV lower. Among the states within 0.1 eV of the edge, that vertical distance falls to zero. The other spin's edge lies about 1.43 eV lower.", "The gap of these bands, 0.64 eV, is well under HSE06's, 1.65, so their edges may be other states than the real ones, or have other shapes.", "The remaining notes are on the crystal's structure and ground state.", "The ground state's moments on plutonium are the spins alone, without the orbital moments that spin–orbit coupling brings. The real moments on plutonium, and their order, may be quite different, or they may vanish.", "The magnetic order is undecided, since the lowest states are too close to rank with confidence."], "on_the_method": {"known_error": "We have no test on magnets or on bands as narrow as its holes', whose masses depend strongly on the functional, and whose real carriers often hop as small polarons."}}, "run_times": {"this_property": ["r²SCAN single point with band energies, 6 runs (16 atoms, 5×5×5 k-mesh, spin-polarised): from 44 s (bands at 57 k-points) to 1.8 min (bands at 320 k-points) on 16 vCPUs, summing to 7.1 min.", "BoltzTraP2, band interpolation and Boltzmann transport (16 atoms, 11 bands, 760 irreducible k-points): 27 s on 4 vCPUs (AMD EPYC).", "Together these used 1.9 vCPU-hours."]}}